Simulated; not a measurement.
{"what": "The passage of one Sb atom through monolayer h-BN with a 21.8° tilt boundary of pentagons and heptagons, with B–B bonds.", "series": ["Metals through monolayer h-BN with a 21.8° tilt boundary of pentagons and heptagons, with B–B bonds (the metal changes)", "Sb through openings in monolayer h-BN (the opening changes)"], "method": "Plane-wave PAW DFT in our DFT code, with a smooth cutoff about 510 eV, Gaussian smearing of 0.01 eV, a dipole correction and a search for lower electronic states at each minimum and top. Structures, and every value that names no other method, are from r²SCAN+rVV10 on Γ alone, at its own lattice constant. The values of HSE06+rVV10, rev-vdW-DF2, RPBE are single points at those structures, and not their own minima or saddles. HSE06's rVV10 has our DFT code's own fitted damping. RPBE has no dispersion. The periodic cell is neutral, with one guest, and the sheet free-standing, with no substrate, metal film or field. Energies are static, with no zero-point or thermal terms, and with collinear spin and no spin–orbit coupling.", "search": "The learned potential PET-MAD-S 1.6 proposed the structures: it dropped the atom on up to ten spots of each face (or of one, where they're alike) and put it at 16 random places in the sheet, all within 2.3 Å of the defect's middle, and relaxed 7 ways through, of which 2 had their minima relaxed in DFT. The minima and tops given here were then relaxed in r²SCAN+rVV10, with every atom free and the cell fixed, the tops by a climbing elastic band. The atom was also dropped into the widest channel in r²SCAN+rVV10 itself. The path is the lowest over all those hops, which may be joined through copies by symmetry. Hops that looked far lower than the highest weren't climbed. No path was tried on which the atom stays behind in place of one of the sheet's, so a lower route may exist.", "lab_check": "The barriers are unchecked, as we found no measured one for a metal's passage through a known opening. Against related measurements, mostly on supported sheets or bulk crystals, r²SCAN+rVV10 missed two of our marks. Taking a top under the free atom's energy plus 0.3 eV as passable, it gave 4 of 5 reported outcomes (3 of them inferred with DFT's help), but not the only one that was blocked, Au at bilayer silica. For K on graphene it gave a binding 46% (0.46 eV) stronger, and a height just over 7% lower, than those on graphite, against marks of 25% and 7%. It met our marks on 6 bond lengths in graphene's holes (1.2% off on average; 4 are EXAFS fits of N-doped carbon powders) and on adatoms' sites and magnetism (5 of 6 right, but not Co's site).", "known_errors": "The search can miss a lower path or minimum. A second one, with other random starts and twice the effort, moved 5 of 58 random cases' barriers by over 0.1 eV: one down by 0.4 eV (53%), and four up by 8 to 14%. Another learned potential led DFT to a barrier over 0.1 eV lower in 2 of 27 (by 4 to 5%), and to such a deeper minimum in 1 of 28 (by 7% of its binding). Cells about twice as large moved 10 barriers by 0.05 eV on average (1.5% of their mean, but 45% of the smallest), and their binding energies by up to 7%, though the cases that depend most on the k-mesh weren't among them. In 4 cases VASP, on the same structures, differed by up to 0.02 eV in the barrier (at most 8%) and up to 0.13 eV in the binding energy (29% of that one).", "definitions": "A minimum counts if the guest has pulled none of the sheet's atoms from its place and lies within 3.1 Å of the defect's axis, or else only where no other was found. A landing is the lowest such one that an atom dropped from that side relaxed into, which can lie within the sheet, or at which the proposed paths stopped at over 0.5 Å from the middle on that side, if the way from there has the same top. A barrier is the path's top over that landing, so it leaves out the energy to get away again afterwards. The binding energy is the free atom's and the empty sheet's, less that of the deepest minimum that counts, which needn't lie on the path. A height is over the sheet's middle plane, as that lies about the atom. The solid metal is rhombohedral Sb.", "empty_sheet": {"cell": "B48N48", "unstrained_lattice_constant_A": 2.499, "faces_are_alike": false, "widest_straight_channel_radius_to_the_nuclei_A": 1.59, "buckling_A": 2.13, "cell_moment_muB": {"r²SCAN+rVV10": 0.0, "HSE06+rVV10": 0.0, "rev-vdW-DF2": 0.0, "RPBE": 0.0}, "highest_filled_and_lowest_empty_level_from_the_upper_vacuum_eV": {"r²SCAN+rVV10": [-5.38, -2.05], "HSE06+rVV10": [-5.95, -1.81]}, "about": "The cell holds two opposed boundaries, 9.7 Å apart, and its sides were relaxed before the guest came. The second has the other element's like bonds, and the levels can be its."}, "free_atom_moment_muB": {"r²SCAN+rVV10": 3.0, "HSE06+rVV10": 3.0, "rev-vdW-DF2": 3.0, "RPBE": 3.0}, "energies": {"barrier_from_above_eV": {"r²SCAN+rVV10": 6.15, "HSE06+rVV10": 6.28, "rev-vdW-DF2": 5.91, "RPBE": 5.75}, "barrier_from_below_eV": {"r²SCAN+rVV10": 6.15, "HSE06+rVV10": 6.28, "rev-vdW-DF2": 5.91, "RPBE": 5.75}, "binding_energy_eV": {"r²SCAN+rVV10": 0.38, "HSE06+rVV10": 0.32, "rev-vdW-DF2": 0.53, "RPBE": 0.08}, "top_over_the_free_atom_eV": {"r²SCAN+rVV10": 5.78, "HSE06+rVV10": 5.96, "rev-vdW-DF2": 5.38, "RPBE": 5.67}, "deepest_minimum_over_the_solid_metal_eV": {"r²SCAN+rVV10": 2.41}, "top_over_the_solid_metal_eV": {"r²SCAN+rVV10": 8.57}, "deepest_minimum_over_an_adatom_on_the_perfect_sheet_eV": {"r²SCAN+rVV10": -0.22, "HSE06+rVV10": -0.14, "rev-vdW-DF2": -0.36, "RPBE": -0.19}, "top_over_an_adatom_on_the_perfect_sheet_eV": {"r²SCAN+rVV10": 5.94, "HSE06+rVV10": 6.14, "rev-vdW-DF2": 5.55, "RPBE": 5.56}}, "agreement": {"barrier_from_above": "The 4 functionals span 0.53 eV (9% of r²SCAN+rVV10's value), and agree on the sign.", "binding_energy": "The 4 functionals span 0.45 eV (118% of r²SCAN+rVV10's value), and agree on the sign.", "top_over_the_free_atom": "The 4 functionals span 0.58 eV (10% of r²SCAN+rVV10's value), and agree on the sign."}, "rates": {"about": "log₁₀ of the passages a second of an atom at the upper landing, by Arrhenius's law with an assumed, and not calculated, attempt frequency of 10¹³ per second. It leaves out getting away on the far side, and the atom's leaving by easier ways.", "at_100_C": {"r²SCAN+rVV10": -70.1, "HSE06+rVV10": -71.8, "rev-vdW-DF2": -66.8, "RPBE": -64.7, "spread_in_decades": 7.2}, "at_400_C": {"r²SCAN+rVV10": -33.0, "HSE06+rVV10": -34.0, "rev-vdW-DF2": -31.2, "RPBE": -30.0, "spread_in_decades": 4.0}}, "landing_from_above": {"height_A": 2.47, "nearest_neighbours_A": {"B": [2.27, 2.27]}, "guest_hirshfeld_moment_muB": 0.86, "guest_bader_charge_e": 0.1, "largest_move_of_a_sheet_atom_A": 0.55, "cell_moment_muB": {"r²SCAN+rVV10": 1.0, "HSE06+rVV10": 1.0, "rev-vdW-DF2": 1.0, "RPBE": 1.0}, "highest_filled_and_lowest_empty_level_from_the_upper_vacuum_eV": {"r²SCAN+rVV10": [-5.04, -3.26], "HSE06+rVV10": [-5.34, -3.1]}}, "landing_from_below": {"height_A": -2.47, "nearest_neighbours_A": {"B": [2.27, 2.27]}, "guest_hirshfeld_moment_muB": 0.86, "guest_bader_charge_e": 0.1, "largest_move_of_a_sheet_atom_A": 2.56, "cell_moment_muB": {"r²SCAN+rVV10": 1.0, "HSE06+rVV10": 1.0, "rev-vdW-DF2": 1.0, "RPBE": 1.0}, "highest_filled_and_lowest_empty_level_from_the_upper_vacuum_eV": {"r²SCAN+rVV10": [-4.91, -3.13], "HSE06+rVV10": [-5.22, -2.98]}}, "top_of_the_path": {"height_A": 0.21, "nearest_neighbours_A": {"N": [1.98], "B": [2.04, 2.1, 2.37]}, "guest_hirshfeld_moment_muB": 0.08, "guest_bader_charge_e": 0.48, "sheet_bonds_opened": ["B–B from 1.66 to 3.13 Å", "B–N from 1.52 to 3.30 Å"], "largest_move_of_a_sheet_atom_A": 1.92, "cell_moment_muB": {"r²SCAN+rVV10": 1.0, "HSE06+rVV10": 1.0, "rev-vdW-DF2": 1.0, "RPBE": 1.0}, "highest_filled_and_lowest_empty_level_from_the_upper_vacuum_eV": {"r²SCAN+rVV10": [-4.01, -2.33], "HSE06+rVV10": [-4.28, -2.22]}, "energy_of_bending_the_sheet_alone_eV": 10.82}, "path": {"about": "From above to below, in r²SCAN+rVV10. Energies count from the landing from above, and the images' include the smearing's entropy.", "steps": [{"minimum_eV": 0.0, "height_A": 2.47, "nearest_neighbours_A": {"B": [2.27, 2.27]}}, {"hop": "climbed", "top_eV": 6.15, "images_height_A": [2.47, 3.54, 2.16, 1.88, 0.21, -1.51, -2.25, -3.53, -2.35], "images_eV": [0.0, 0.2, 1.04, 1.76, 6.15, 3.28, 1.31, 0.2, 0.62], "images_cell_moment_muB": [1.0, 3.0, 1.0, 1.0, 1.0, 1.0, 1.0, 3.0, 1.0], "its_dips_relaxed": [{"minimum_eV": 0.15, "height_A": -3.38, "nearest_neighbours_A": {"B": [3.68, 3.69, 3.83]}}]}, {"minimum_eV": 0.62, "height_A": -2.35, "nearest_neighbours_A": {"N": [2.32], "B": [2.57]}}, {"hop": "not climbed, as it looked far lower than the highest"}, {"minimum_eV": 0.0, "height_A": -2.47, "nearest_neighbours_A": {"B": [2.27, 2.27]}}], "crosses_this_far_from_the_axis_A": 0.4, "higher_paths_tops_eV": [7.03]}, "structures": {"about": "Cartesian positions in Å, from r²SCAN+rVV10, of the guest and of 24 of the sheet's atoms about its way.", "cell": [[13.252, 0.0, 0.0], [0.0, 19.331, 0.0], [0.0, 0.0, 14.0]], "empty": ["N 2.84 1.18 1.08", "B 0.93 -3.14 0.40", "B 1.44 0.83 1.02", "B 1.44 -0.83 1.02", "N 0.45 -1.79 0.70", "B 3.67 0.00 1.03", "N 2.84 -1.18 1.08", "N 2.35 -3.44 0.35", "B 3.33 -2.42 0.64", "B -0.96 -1.41 0.66", "N -3.78 -1.18 1.08", "B -3.30 -2.42 0.64", "N -1.87 -2.55 0.48", "B -2.95 0.00 1.03", "N -1.51 0.00 0.80", "N -3.78 1.18 1.08", "B -3.30 2.42 0.64", "N 0.00 -4.20 0.11", "B -1.41 -3.88 0.17", "N -1.87 2.55 0.48", "N 0.45 1.79 0.70", "B -0.96 1.41 0.66", "B 0.93 3.14 0.40", "B 3.33 2.42 0.64"], "landing_from_above": ["Sb 0.86 0.04 3.43", "N 2.86 1.20 1.21", "B 0.94 -3.10 0.34", "B 1.44 1.07 1.50", "B 1.44 -1.05 1.52", "N 0.46 -1.77 0.76", "B 3.66 0.01 1.14", "N 2.86 -1.19 1.25", "N 2.36 -3.40 0.31", "B 3.33 -2.38 0.64", "B -0.96 -1.40 0.71", "N -3.78 -1.17 1.13", "B -3.30 -2.40 0.65", "N -1.87 -2.53 0.47", "B -2.95 0.01 1.07", "N -1.51 0.00 0.85", "N -3.78 1.18 1.09", "B -3.30 2.40 0.59", "N 0.00 -4.15 0.03", "B -1.41 -3.86 0.14", "N -1.87 2.52 0.41", "N 0.46 1.78 0.72", "B -0.96 1.40 0.67", "B 0.94 3.10 0.28", "B 3.33 2.38 0.58"], "landing_from_below": ["Sb 0.86 -0.05 -3.43", "N 2.86 1.19 -1.25", "B 0.94 -3.10 -0.26", "B 1.44 1.05 -1.53", "B 1.44 -1.08 -1.49", "N 0.46 -1.78 -0.71", "B 3.66 -0.01 -1.14", "N 2.86 -1.21 -1.21", "N 2.36 -3.39 -0.22", "B 3.33 -2.38 -0.57", "B -0.96 -1.40 -0.67", "N -3.78 -1.19 -1.09", "B -3.30 -2.40 -0.58", "N -1.87 -2.52 -0.40", "B -2.95 -0.01 -1.07", "N -1.51 -0.01 -0.85", "N -3.78 1.17 -1.14", "B -3.30 2.40 -0.67", "N 0.00 -4.14 0.06", "B -1.41 -3.85 -0.05", "N -1.87 2.53 -0.48", "N 0.46 1.77 -0.77", "B -0.96 1.40 -0.72", "B 0.94 3.10 -0.36", "B 3.33 2.38 -0.65"], "top_of_the_path": ["Sb -0.05 -0.45 1.65", "N 2.71 1.12 1.03", "B 1.14 -3.68 1.23", "B 1.28 1.11 1.19", "B 1.79 -1.67 2.54", "N 0.82 -2.79 2.30", "B 3.57 -0.07 1.22", "N 2.91 -1.34 1.66", "N 2.49 -3.63 0.71", "B 3.40 -2.52 0.95", "B -0.60 -2.36 2.09", "N -3.63 -1.11 1.35", "B -3.16 -2.50 1.28", "N -1.78 -3.03 1.58", "B -2.97 0.25 1.36", "N -1.65 0.72 1.60", "N -3.88 1.31 0.99", "B -3.41 2.59 0.57", "N 0.09 -4.51 0.69", "B -1.34 -4.24 0.89", "N -2.01 2.92 0.60", "N 0.34 2.18 1.01", "B -1.12 1.95 1.11", "B 0.86 3.37 0.41", "B 3.22 2.40 0.53"]}, "run_times": ["relaxation with r²SCAN+rVV10 in our DFT code (2 atoms): 4 s on 8 vCPUs (AMD EPYC).", "starting structures, relaxed by the learned potential PET-MAD-S 1.6 (96 atoms): 117 s on 4 vCPUs (AMD EPYC).", "relaxation with r²SCAN+rVV10 in our DFT code (96 atoms): 33 s on 16 vCPUs (AMD EPYC).", "r²SCAN+rVV10 relaxations in our DFT code, with searches for lower electronic states, 15 runs (96 to 97 atoms): 25 to 699 s each on 16 vCPUs (AMD EPYC, Intel Xeon).", "a search for resting places and paths, by the learned potential PET-MAD-S 1.6 (97 atoms): 1,154 s on 8 vCPUs (Intel Xeon).", "r²SCAN+rVV10 climbing elastic band in our DFT code, with a search for lower electronic states at its top, 2 runs (97 atoms): 1,385 to 1,490 s each on 16 vCPUs (AMD EPYC).", "single points in our DFT code, with searches for lower electronic states, by r²SCAN+rVV10, rev-vdW-DF2, RPBE, 5 runs (1 to 97 atoms): 46 to 127 s each on 16 vCPUs (AMD EPYC).", "HSE06+rVV10 single point in our DFT code, started from r²SCAN+rVV10's, with searches for lower electronic states, 4 runs (96 to 97 atoms): 17 to 18 s each on one H200.", "single points in our DFT code, with searches for lower electronic states, by r²SCAN+rVV10 (96 atoms): 380 s on 16 vCPUs (AMD EPYC).", "HSE06+rVV10 single point in our DFT code, started from r²SCAN+rVV10's, with searches for lower electronic states (1 atoms): 23 s on one H100.", "r²SCAN+rVV10 relaxation of the solid metal in our DFT code (2 atoms): 12 s on 8 vCPUs (AMD EPYC)."]}